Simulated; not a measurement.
{"formula": "Ga4SnO7", "space_group": "Pmn2_1", "property": "point defect", "of": {"defect": "interstitial Sn"}, "method": {"name": "r²SCAN supercell at one k-point, searched from several starting structures in PBEsol, relaxed in VASP, given its energies by single points in our DFT code, corrected for its size, and set against HSE06's band edges", "program": "VASP 6.6.1 for the supercells' structures, with our DFT code for their energies, our DFT code for the band edges and the permittivity, and pydefect 0.10.1 for the correction", "known_error": "This sort of defect wasn't checked systematically, but donors' levels deeper than 0.1 eV were 0.4 eV from measured ones on average, and anion vacancies' 0.6 eV; formation energies were 0.5 eV off for Schottky and Frenkel pairs, nearly all in halides, and a like calculation of neutral oxygen vacancies was 0.8 eV off. All those tests but the oxygen vacancies' had VASP's energies for the supercells, and not our DFT code's. The cells weren't relaxed again in our DFT code, which would usually change the energies only slightly."}, "notes": ["Charges from +4 to 0 were calculated, in a supercell of 96 atoms whose images lie 10.7 Å apart. There, at one mean-value k-point, away from Γ, VASP relaxed 19 defect structures with PBEsol, and then, with r²SCAN, the best at each charge that the defect held. A relaxation stops, often at its first step in the second functional, once it is predicted to gain under 4 meV more in the first or 8 meV in the second, and that gain is counted. One that runs out of steps may have up to 50 meV left. The size correction (after Kumagai and Oba) uses a static permittivity of 6.7 to 10.3 by axis.", "The remaining notes are on the crystal's structure and ground state.", "The gap in r²SCAN is typically 20 to 30% too narrow, by our tests."], "caution": "Some of these results are doubtful; see the notes after them.", "structure": {"cell": {"a": 12.953, "b": 5.329, "c": 5.065}, "sites": [["Ga", "4b", 0.1195, 0.1704, 0], ["Ga", "4b", 0.2441, 0.681, 0.0185], ["Sn", "2a", 0, 0.6689, 0.3467], ["O", "2a", 0, 0.329, 0.1061], ["O", "4b", 0.1188, 0.8344, 0.0965], ["O", "4b", 0.1425, 0.1784, 0.651], ["O", "4b", 0.2253, 0.3591, 0.1608]], "relaxed_in": "r²SCAN", "starting_structure": "a calculated one from the Alexandria database"}, "values": {"host_band_gap_eV": 3.9, "stable_charges": [4, 2, 0], "further_charges_may_be_stable": true, "transition_levels": [{"charges": "+4/+2", "above_valence_band_eV": null, "below_conduction_band_eV": null}, {"charges": "+2/0", "above_valence_band_eV": 2.78, "below_conduction_band_eV": 1.12}], "formation_energy_with_fermi_level_at_valence_band_top_eV": {"+4": null, "+3": null, "+2": -2.41, "+1": null, "0": 3.14}, "formation_energy_with_fermi_level_in_mid_gap_eV": 1.49, "growth_for_these_energies": {"favours_the_defect": "most", "chemical_potentials_from_elements_at_0_K_eV": {"Sn": 0.0}, "in_equilibrium_with": ["the phases into which the crystal would decompose, in its place", "elemental Sn"]}}, "ground_state": {"method": "r²SCAN", "program": "our DFT code", "energy_above_hull_meV_per_atom": 95, "magnetic_order": "none"}, "notes_on_the_results": {"notes": ["Aligned by the mean electrostatic potential, HSE06's valence-band top lies 0.45 eV below r²SCAN's, and its conduction-band bottom 0.35 eV above r²SCAN's, whose gap is 3.09 eV with the supercell's settings. These values leave out spin–orbit coupling, which hardly changes the ground state's gap. Unless it is said below, a deep level stays put while those edges move, so its depth changes by that edge's shift.", "The formation energies and levels are from single points in our DFT code with r²SCAN, at the same k-point, on the structures that VASP relaxed: the perfect cell's and the defect's at charges of +4, +3, +2, +1 and 0. The elements' energies are our DFT code's too, as the chemical potentials are. The structures, the spins, the orbitals that decide which states count and the relaxation that follows a capture are VASP's. So are r²SCAN's own gap and band edges above, and the energy by which the perfect crystal traps a carrier, which therefore compares only roughly with the energies here.", "The level (+2/0) takes more than one electron at once, but a charge between may be stable, so a negative U isn't shown.", "At a charge of +2, it has 3 O at 2.09 to 2.40 Å. At a charge of +4, it has 5 O at 1.98 to 2.28 Å, and one Sn atom has moved 1.3 Å away from it. At a charge of 0, it has 2 O at 2.01 to 2.40 Å, and one O atom has moved 2.0 Å off its site.", "These energies put the crystal 95 meV per atom above its competing phases of other formulas, so it is taken as level with them, which narrows the chemical potentials' range or fixes them.", "At a charge of +4 and +2 at least one starting structure didn't settle, or rearranged the whole cell, and is left out. No run was made at a negative charge, since the search stops where PBEsol shows no level of the defect's own for more electrons, so such a state isn't ruled out.", "Where this defect's charge is +4 or +3, an atom has left its site, or a carrier lies some way off, so the defect has no clear centre. The size correction's point charge is then put at whichever of several places, among the defect's parts, makes the correction largest. One point charge describes so extended a defect only roughly, so those energies and their levels are less sure.", "O₂ is taken as no richer than at 1000 K and 1 bar, and all else is at 0 K. With the Fermi level near enough to the valence-band top its energy is below zero, so it would form until it had pushed the Fermi level back. No growth is in equilibrium with so unstable a crystal. Its own atoms' chemical potentials are on average 0.10 eV higher than those that are used, and one element's may be many times that, which would shift the formation energies, but not the levels.", "The size correction reaches 3.7 eV, so the energy at a charge of +4 and +3 is less sure. By this method, the last hole at a charge of +4 is bound hardly more deeply, if at all, than one that traps itself in the perfect crystal, which gains 0.60 eV with its self-interaction avoided. So it may belong or pass to the host, and that charge may not be stable. Each charge's spin was chosen at a k-point that splits degenerate levels, and in PBEsol unless another came close there, so a higher one may be the true one. Only its likeliest places were calculated, so a lower one may have been missed. Only the nearest neighbours are listed, so longer bonds may be left out. HSE06 often makes so wide a gap too narrow, by a few tenths of an eV or, in the widest, by over 2 eV, so levels may lie further from one edge or both than is given, and one just inside the true gap may be missed. The edges' error also passes into the formation energies of charged states, and of those with a shallow or localised carrier.", "At some charges this defect may be lower with a carrier that traps itself beside it, since such a trap wasn't sought at every charge. So the values that this is likeliest to change aren't given, and the others are for the structures that were found.", "At one or more charges, the potentials at the distant atoms, on which the correction for the supercell's size is aligned, disagree among themselves. So that correction is unusually uncertain there, and the values that it's likeliest to spoil aren't given."]}, "run_times": {"this_property": ["Our DFT code, r²SCAN single point (24 atoms, 36 k-points): 19 s on 4 vCPUs (AMD EPYC).", "Our DFT code, HSE06 single point with band energies (24 atoms, 18 k-points, bands at 1 k-point): 94 s on 16 vCPUs (AMD EPYC).", "Our DFT code, r²SCAN single point with band energies (24 atoms, 64 k-points, bands at 4 k-points): 26 s on 4 vCPUs (AMD EPYC).", "Our DFT code, r²SCAN DFPT Γ-point phonons, permittivity and Born charges with their ground state (24 atoms, 36 k-points, further k-points of its own for the field's response): 2.2 min on 16 vCPUs (AMD EPYC).", "pydefect, finite-size charge corrections, 21 runs: 2 to 3 s each on 4 vCPUs, summing to 44 s.", "Our DFT code, r²SCAN single point, 6 runs (1 k-point): from 26 s (96 atoms) to 3.8 min (97 atoms, spin-polarised, charged cell) on 4 vCPUs (Intel Xeon), summing to 13 min.", "Its runs, timed or not, include those on the perfect crystal, and any on an element, but not those behind its hull of competing phases."]}}